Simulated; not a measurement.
{"formula": "ZrRhZn", "space_group": "P-62m", "property": "electric field gradients and quadrupole couplings", "method": {"name": "r²SCAN", "program": "dft", "known_error": "In our tests on 74 crystals, 83 quadrupole couplings of various elements lay typically 10% from the measured ones, and within 25% four times in five, though small ones can be far off."}, "notes": ["The gradients are for atoms at rest. Vzz is the tensor's principal value of largest size. A coupling is the size of eQVzz/h, for the isotope's tabulated quadrupole moment Q (Stone, IAEA, INDC(NDS)-0833, 2021). A site's number counts its element's sites in the structure's order."], "caution": "Some of these results are doubtful; see the notes after them.", "values": {"sites": {"Zr": {"Vzz_1e21_V_per_m2": -3.11, "asymmetry": 0.81, "isotope": "91Zr", "quadrupole_coupling_size_MHz": 13.2, "highest_NQR_line_MHz": 3.61}, "Rh1": {"Vzz_1e21_V_per_m2": 4.05, "asymmetry": 0.0}, "Rh2": {"Vzz_1e21_V_per_m2": 12.4, "asymmetry": 0.0}, "Zn": {"Vzz_1e21_V_per_m2": 2.53, "asymmetry": 0.02, "Vzz_axis": "along c", "isotope": "67Zn", "quadrupole_coupling_size_MHz": 7.47, "highest_NQR_line_MHz": 2.24}}}, "structure": {"cell": {"a": 7.189, "c": 3.358}, "sites": [["Zr", "3f", 0.3961, 0, 0], ["Rh", "1a", 0, 0, 0], ["Rh", "2d", "1/3", "2/3", 0.5], ["Zn", "3g", 0.73, 0, 0.5]], "relaxed_in": "r²SCAN", "starting_structure": "a calculated one from the Alexandria database"}, "ground_state": {"method": "r²SCAN", "program": "dft", "energy_above_hull_meV_per_atom": 60, "magnetic_order": "none"}, "notes_on_the_results": {"notes": ["At Zr, Rh1 and Rh2, a coarser mesh of k-points may change the gradient by up to a quarter, or by 0.04 × 10²¹ V/m² where it is small.", "Where the asymmetry is near 1, Vzz's sign and axis say little.", "The remaining notes are on the crystal's structure and ground state.", "The crystal lies 60 meV per atom above another structure of this formula, one from Alexandria in space group Cmcm."]}, "run_times": {"this_property": ["r²SCAN single point with electric field gradients (9 atoms, 3,456 k-points): 15 s on 16 vCPUs (AMD EPYC).", "r²SCAN single point with electric field gradients (9 atoms, 1,539 k-points): 62 s on 4 vCPUs (Intel Xeon).", "Together these used 8.1 vCPU-minutes."]}}